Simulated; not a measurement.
{"formula": "GaP", "space_group": "F-43m", "property": "the elastic constants, and the bulk, shear and Young's moduli", "method": {"name": "small strains, starting from the crystal as relaxed in r²SCAN", "program": "VASP 6.6.1", "run_in": "r²SCAN", "as_run": ["VASP strained the relaxed crystal, in r²SCAN."], "in_general": "The cell is strained slightly along each independent direction, its atoms are relaxed, and the elastic constants are read from the stresses, in the ground state's own method and magnetic order. The moduli are Hill's means for a dense polycrystal at 0 K. They say how a perfect crystal gives at first, and nothing of when it yields or breaks. Our DFT code, VASP or ABINIT gives the forces and stresses, and our own scripts fit the constants to them. Outside our DFT code they also relax the atoms, and they correct VASP's stress for its cutoff."}, "notes": ["VASP strained the relaxed crystal, in r²SCAN."], "structure": {"cell": {"a": 5.455}, "sites": [["Ga", "4a", 0, 0, 0], ["P", "4c", 0.25, 0.25, 0.25]], "relaxed_in": "r²SCAN", "starting_structure": "a measured one from the Crystallography Open Database"}, "values": {"bulk_modulus_in_GPa": 87, "shear_modulus_in_GPa": 58, "Young's_modulus_in_GPa": 142}, "notes_on_the_results": {"notes": ["Elastic constants in GPa (atoms relaxed under strains of about 1%): C₁₁ = 141, C₁₂ = 60.0, C₄₄ = 73.3.", "A polycrystal, by Hill's mean: bulk modulus 87.1 GPa, shear modulus 57.8 GPa, Young's modulus 142 GPa, Poisson's ratio 0.23."]}, "run_times": {"this_calculation": ["The learned potential PET-OMat, finite-difference Hessian to precondition DFT's relaxation, 2 runs (2 atoms): 7 to 8 s each on 4 vCPUs (Intel Xeon).", "VASP, r²SCAN relaxation in a fixed cell for the elastic constants, 2 runs (2 atoms, 432 k-points, 2 steps): 61 s each on 4 vCPUs (AMD EPYC).", "Together these used 9.1 vCPU-minutes."]}}